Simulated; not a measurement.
{"film": "Ir", "face": "Ir(111)", "precursor": "Ir(EtCp)(cod)", "co_reactants": ["NH3", "H2"], "abbreviations": {"EtCpH": "1-ethylcyclopentadiene, C7H10", "EtCp": "ethylcyclopentadienyl, C7H9", "cod": "1,5-cyclooctadiene, C8H12"}, "about": "A calculated cycle of thermal atomic layer deposition (ALD), in growth on one face of the film itself, so it says nothing of nucleation on another material. Its values are calculated, and use a measurement only where they say so. The precursor and the process may never have been tried, and volatility wasn't calculated. * marks an adsorbed species, (g) a gas and (s) a solid. Formulas show which atoms are joined, and no multiple bonds.", "caveat": "In rev-vdW-DF2's tests of this slab with Cl, CO and an adatom, a finer k-mesh than the energies' moved an energy of adsorption by up to 0.02 eV (1.0%), a wider cell (where the site was the same) by 0.05 eV (2.3%), and more held layers by 0.06 eV (2.9%), where the percentages are of those energies' mean size.", "series": ["Thermal ALD on Ir(111) with NH3 and then H2, in which the metal's precursor changes", "Thermal ALD on Ir(111) from Ir(EtCp)(cod), in which the co-reactant changes", "Thermal ALD from Ir(EtCp)(cod) and NH3 and then H2, in which the film or its face changes"], "conditions": "Ir(EtCp)(cod) at 10 Pa for 2 s, then NH3 at 100 Pa for 10 s, then H2 at 100 Pa for 10 s, each followed by 5 s in vacuum.", "method": {"slab": "The slab was cut from the crystal at rev-vdW-DF2's lattice (a = 3.859 Å), and is 11.1 Å thick, with its lowest 67% of atoms held.", "dft": "Plane-wave PAW DFT in our DFT code. Each adsorbed fragment and each step was calculated alone on a slab about 11 to 14 Å wide. Learned potentials proposed poses and paths, and rev-vdW-DF2 gave the structures and the adsorbates' harmonic vibrations. r²SCAN+rVV10, optB88-vdW and RPBE are single points on those. optB88-vdW is close kin to rev-vdW-DF2, so their agreement shows little. RPBE has no dispersion, and can leave a molecule unbound on those structures, which acts as a false barrier to its landing, so its kinetics means little for bulky precursors.", "network": "The steps were listed by rule: the loss of each ligand, the scissions of small fragments, chosen transfers of H and of ligands, and the ways to volatile products. A step outside that list may be faster. A metal complex or silane that any of our cycles doses is taken only in the pose in which it lands, even where a step makes it on the face. Some have a form that is lower by 0.2 to about 2 eV, so such a step can be far too slow. A larger ligand breaks down only by the one or two routes that a rough search with the learned potential PET-MAD found easiest, and takes H in one order. That choice matters: for one Ru precursor, adding other cycles' carbon fragments cut the growth 7 to 600 times, and the precursor's own deposition thousands of times.", "rates": "Harmonic transition-state theory, on the adsorbates' own modes less a saddle's lowest, with those under 50 cm⁻¹ raised to that, and ideal gases with their full entropy. There's no tunnelling, and equivalent paths count once. Diffusion and a molecule's landing in its adsorbed state are assumed to have no barrier. An atom joins or leaves a solid, with no barrier, as a bare adatom. On a flat face a lone one usually lies well above the solid, so the last ligand may leave more easily at a real step or island. A metal atom can also do so with one of the face's O, as at a kink, and in a further run with one halogen. Either can give etching, which may or may not be real. Where DFT's layers of a compound film's own elements, or of Al or Zn, gather into islands, atoms also pass straight between those and the solids, which can speed etching as well as growth, though a step's values are a lone adatom's. Other atoms first have to leave theirs.", "simulation": "Our own mean-field rate equations, with 15 sites a nm² and nothing fitted to measurements, ran from the clean face for up to 100 cycles. Residues can go on building up for thousands, so even a growth that isn't marked as still changing may later fall, or stop. By-products never return, one with a metal, Si or B but no C or H leaves no faster than its vapour pressure in that functional allows (where it isn't also a reactant, and the calculated solids and 100 Pa of O2 can make it up; RPBE's is often many powers of ten above the others', and can give false etching), and the face keeps its structure. In a cycle, residues stay on top and block the face, and a solid that their chemical potentials favour is only noted. The precursor was also run by itself, on the steps that all its cycles on this face share, and once more with its metal's carbides, nitrides, oxides and phosphides free to grow and one atomic layer of the film within reach. Any carbon of its own can also become graphite, with no barrier, in a third such run, and in no other. In those three its own O, and its N except on a nitride, are crowded as its other fragments are. No other solid has a surface of its own, so the model can miss the growth of an oxide that ends a real window. The cycles ended sooner only where they repeated exactly, or were very slow to integrate. Any others are marked as still changing if their deposit varied by over 5% plus 0.005 atoms a nm² in the last 30, unless they swing. A swing's mean can depend on the time steps. Bare foreign adatoms that are under 1e-20 a site name no solid, unless the face also holds islands of them, or bare carbon chains.", "crowding": "A fragment's binding weakens as in DFT's layers of it, or of one with the same two or more atoms other than H, and steeply beyond the densest, which a small cell can make too sharp for a large ligand. Any other, and NH3, is raised by the layer's spreading pressure times its van der Waals footprint, and if it's volatile by at most its binding. Any attraction in DFT's layers is left out, unless single atoms gather into islands. A gas with a calculated vapour pressure counts as volatile above 1e-4 Pa, a sharp switch that can itself start or stop the growth. Only this cycle's own layers lend their curves, so another cycle on this face may crowd the same fragment differently. A molecule that may lie on top of the layer takes almost no room, so one that evaporates slowly can pile up past a layer. A metal complex's saddle is raised as its reactants are, and any other by the mean of its two sides. There are no hydrogen bonds between unlike species, so NH3 and H2O are hindered too much. In 5678 of our rev-vdW-DF2 calculations of a fragment or a saddle in a layer of another, made after this rule was chosen, the mean rise was 0.52 eV, and 0.80 eV by this rule, whose mean error was 0.50 eV (77% of the rises' mean size). 40% of those layers were of O, CO, Cl or F, and 75% on pure metals. A full layer can jam, since a step's products need their whole size in it, which can give a false lack of growth. Growth can be very sensitive to those sizes: making one residue 7% smaller cut one cycle's a hundredfold, and giving fragments that differ only in H their own sizes, in place of one, moved some onsets by over 200 K, in several functionals alike. The model also assumes that H crowds only H, that bare metal atoms crowd only each other, that a co-reactant's own O, N, halogen, Si, B, Al or Zn species crowd only each other (but for O beside a halide or oxide precursor), and that all the rest crowd each other. In DFT's layers those groups do crowd each other. The assumption stands in for a real layer's defects and for reactions on top of it, so the groups' amounts can add up to more than a real face holds. One further run has a single group. Where a layer was calculated in two cells, and its lone fragment binds more strongly in the wider one than in the narrower, that gain is left out, as is any smaller repulsion."}, "checks_against_measurements": ["This model missed our pass mark against published processes (70% of each outcome right, and temperatures within 50 K, better than guessing their median and 75% in order). So did an earlier version, whose cases guided its changes. It ran at its own doses, on flat faces, and is fitted to no case, but wasn't built blind to any. Growth counted, self-limited or not, at any temperature that the paper tried, unless one foreign solid stayed favoured. The figures are rev-vdW-DF2's. Its new cases are too few for a pass. Of 6 processes that grew the metal, it grew it in 3, but all of those are just old cases with one more dose. In 6 that grew an oxide or a nitride, it grew no metal, but nothing else either. For 7 precursors, its temperatures of decomposition were a mean 219 K from the published ones (42% of the absolute temperature; +162 K with its sign), or 120 K (23%; +40 K) if their carbon can become graphite, against 85 K for guessing their median. Many of the published ones are only upper bounds, and one is disputed. On the old cases, which are no test of the changes, it grew the metal in 19 of the 24 that did (RPBE in 4, and rev-vdW-DF2 in 2 if every adsorbate crowds every other), and wrongly in 3 of the 11 that didn't. It was off by 78 K (16%; +58 K) in 18 lowest reported temperatures of growth, against 47 K for guessing, and by 267 K (50%; +255 K) in 8 of decomposition, or 126 K (24%; +37 K) with graphite, against 86 K. Temperatures outside 50 to 650 °C count as those ends, and without graphite 9 of the 15 precursors didn't decompose below 650 °C. Most of the processes that grew the metal burn the ligands of Ru, Rh or Ir, and none confirms the model's growth from a chloride, or of a silicide or an aluminide.", "Against the tabulated enthalpies of 26 whole reactions of 12 precursors (halides, carbonyls and RuO₄), for each molecule of precursor, the mean absolute error was 1.57 eV (47% of the mean size) in rev-vdW-DF2, 1.59 (47%) in r²SCAN+rVV10, 1.94 (57%) in optB88-vdW and 1.76 (52%) in RPBE. Every one was too far uphill in every method, so the methods' spread doesn't show this error. VASP repeated three of them in all but RPBE, and was a further 0.05 to 0.36 eV uphill (2% to 13% of the error). In rev-vdW-DF2, 93 differences between them of over 0.3 eV (5.1 on average) were 15% off, and 95% had the right sign. So rev-vdW-DF2 missed our pass mark (0.5 eV and 15%). For 3 that burn two precursors' ligands, the mean absolute error was 5.53 eV (8.9% of the mean size) in rev-vdW-DF2, 4.46 (7.1%) in r²SCAN+rVV10, 5.67 (9.1%) in optB88-vdW and 4.88 (7.8%) in RPBE. So rev-vdW-DF2 missed our pass mark (the same).", "Against 15 barriers of small molecules on Ru, Rh, Ir and NiAl, derived from measurements (three are those of functionals that match molecular beams, one of them RPBE), the mean absolute error was 0.41 eV (46% of the mean size) in rev-vdW-DF2, 0.50 (55%) in r²SCAN+rVV10, 0.35 (39%) in optB88-vdW and 0.16 (18%) in RPBE. On average rev-vdW-DF2 put the 7 from the gas 0.56 eV (77%) too low, the 5 splittings on the surface 0.29 eV (31%) too low and the 3 recombinations 0.28 eV (22%) too high. In rev-vdW-DF2, 29 differences between them of over 0.2 eV (0.87 on average) were 58% off, and 86% had the right sign. So rev-vdW-DF2 missed our pass mark (0.2 eV and 25%, with differences under 50% off and 85% right in sign). RPBE met it. Trends between faces are barely tested. No measured case had a halogen, a precursor or a large ligand, or was on Mo or a silicide.", "Against 9 binding energies of H, O and small molecules on Ru, Rh and Ir, derived from measurements, the mean absolute error was 0.33 eV (29% of the mean size) in rev-vdW-DF2, 0.49 (43%) in r²SCAN+rVV10, 0.33 (29%) in optB88-vdW and 0.29 (25%) in RPBE. In rev-vdW-DF2, all of them were too strong. RPBE's error is mostly that of NH₃ and two alkanes, which it binds too weakly or not at all. In rev-vdW-DF2, 7 differences between them of over 0.2 eV (0.61 on average) were 25% off, and 100% had the right sign. So rev-vdW-DF2 missed our pass mark (0.2 eV and 25%, with differences under 50% off and 85% right in sign). Trends between faces are barely tested. No measured case had a halogen, a precursor or a large ligand, or was on Mo or a compound."], "this_network": {"fragments": 84, "steps": {"with a saddle": 104, "with no saddle on their lowest proposed path": 2, "with an estimated top": 4}, "layers": 13}, "how_steps_are_given": "Each functional's list is the reaction energy and the barrier (electronic, in eV), and log10 of the rate constant per second at 200, 300 and 400 °C. All are for the bare face, and count from reactants that lie apart, so crowding changes them. A rate is the constant times each reactant's coverage, and a landing's is for one site at its dose's pressure. The bonds and the prefactor are rev-vdW-DF2's, and the prefactor goes with the electronic barrier at 300 °C. The lists of fastest steps rank only scissions, chosen transfers and desorption, and not additions or most other reverse steps, which may be faster.", "cycle": {"simulation": "rev-vdW-DF2's at 400 °C", "outcome": "self-limited growth", "its last cycle's balance for each Ir atom, to two figures, without traces but with side reactions, which an endless supply of gas can make huge": "Ir(EtCp)(cod)(g) + 28 NH3(g) → Ir(s) + 15 HCN(g) + 45 H2(g) + 6.4 N2(g)", "route": "One closed route along that cycle's net flows, for one unit of Ir. Others run beside it, so its net reaction needn't be the balance. On balance this route takes up no H2.", "net": {"reaction": "Ir(EtCp)(cod)(g) + 15 NH3(g) → Ir(s) + 15 HCN(g) + 51/2 H2(g)", "electronic energy, and free energy at 200, 300 and 400 °C with each gas at 1 bar, in eV": {"rev-vdW-DF2": [32.77, 10.9, 7.57, 4.18], "r²SCAN+rVV10": [36.51, 14.64, 11.31, 7.92], "optB88-vdW": [31.08, 9.21, 5.89, 2.49], "RPBE": [30.33, 8.46, 5.14, 1.74]}, "agreement": "The functionals agree on the sign at 300 °C, where they differ by up to 6.17 eV, or 83% of its mean size.", "by_other_methods": {"about": "Enthalpy at 298 K, partly from measurement. The gases and the solid's free atoms are in each method, in Gaussians, with rev-vdW-DF2's vibrations. The atoms condense by their elements' measured enthalpies of sublimation (CRC Handbook, 2000), and a compound forms from its elements in rev-vdW-DF2. It has no spin–orbit coupling, whose lowering of a heavy atom would put deposition further downhill. No rate or simulation uses it. Against the tabulated enthalpies of 12 reductions of gaseous halides and oxides by H₂, the mean absolute error was 0.46 eV (20% of the mean size) in ωB97M-V, 0.55 (23%) in ωB97M(2) and 0.35 (15%) in CCSD(T). So ωB97M-V missed our pass mark (0.5 eV and 15%). On the 26 reactions by which the slabs' methods were checked, the mean absolute error was 0.72 eV (21% of the mean size) in ωB97M-V, 0.85 (25%) in ωB97M(2) and 0.32 (9.4%) in CCSD(T). On the 3 that burn ligands, the mean absolute error was 1.68 eV (2.7% of the mean size) in ωB97M-V, 1.68 (2.7%) in ωB97M(2) and 0.32 (2.1%) in CCSD(T) (on the 1 that gave a value). No scored case had Rh or Ir.", "enthalpy_at_25_°C_eV": {"CCSD(T)": 26.19, "ωB97M-V": 28.14, "ωB97M(2)": 27.64}}}, "doses": [{"dose": "Ir(EtCp)(cod)", "sum": "Ir(EtCp)(cod)(g) → Ir(s) + CCHCHC(C)CHC* + 2 CCHCHC* + 7 H2(g)", "steps": [{"step": "Ir(EtCp)(cod)(g) → Ir(EtCp)(cod)*", "rev-vdW-DF2": [-1.34, 0.0, 3.6, 3.6, 3.5], "r²SCAN+rVV10": [-1.66, 0.0, 3.6, 3.6, 3.5], "optB88-vdW": [-1.46, 0.0, 3.6, 3.6, 3.5], "RPBE": [0.24, 0.24, -4.7, -4.1, -3.6]}, {"step": "Ir(EtCp)(cod)* → Ir(cyclo[CCH2CH2CHCHCH2CH2CH])(EtCp)* + H*", "rev-vdW-DF2": [-2.6, 0.51, 9.6, 10.2, 10.7], "r²SCAN+rVV10": [-3.0, 0.4, 10.8, 11.1, 11.4], "optB88-vdW": [-2.39, 0.58, 8.9, 9.6, 10.2], "RPBE": [-0.9, 1.08, 3.6, 5.2, 6.4], "bonds_at_the_saddle": "C–H 1.68 Å", "log10_prefactor": 14.7}, {"step": "Ir(cyclo[CCH2CH2CHCHCH2CH2CH])(EtCp)* → Ir(EtCp)* + cyclo[CCH2CH2CHCHCH2CH2CH]*", "note": "Its lowest proposed path had no saddle. Any further barrier is the height of a pose on that path over the lowest one.", "rev-vdW-DF2": [0.03, 1.37, 0.2, 2.8, 4.6], "r²SCAN+rVV10": [0.0, 1.45, -0.6, 2.0, 4.0], "optB88-vdW": [0.03, 1.33, 0.7, 3.1, 4.9], "RPBE": [-0.43, 1.27, 1.3, 3.6, 5.3], "log10_prefactor": 14.8}, {"step": "cyclo[CCH2CH2CHCHCH2CH2CH]* → cyclo[CCH2CH2CHCCH2CH2CH]* + H*", "rev-vdW-DF2": [-0.47, 0.14, 12.6, 12.7, 12.7], "r²SCAN+rVV10": [-0.57, 0.07, 13.0, 13.1, 13.1], "optB88-vdW": [-0.37, 0.25, 11.4, 11.7, 11.8], "RPBE": [-0.28, 0.3, 10.9, 11.2, 11.5], "bonds_at_the_saddle": "C–H 1.40 Å", "log10_prefactor": 13.9}, {"step": "cyclo[CCH2CH2CHCCH2CH2CH]* → cyclo[CCH2CH2CHCCHCH2CH]* + H*", "rev-vdW-DF2": [-0.38, 0.32, 10.5, 11.0, 11.3], "r²SCAN+rVV10": [-0.43, 0.3, 10.7, 11.1, 11.4], "optB88-vdW": [-0.33, 0.41, 9.6, 10.2, 10.7], "RPBE": [-0.3, 0.4, 9.7, 10.3, 10.7], "bonds_at_the_saddle": "C–H 1.51 Å", "log10_prefactor": 13.8}, {"step": "cyclo[CCH2CH2CHCCHCH2CH]* → cyclo[CCCH2CH2CCHCH2CH]* + H*", "rev-vdW-DF2": [-0.29, 0.32, 10.6, 11.1, 11.4], "r²SCAN+rVV10": [-0.42, 0.21, 11.7, 12.0, 12.2], "optB88-vdW": [-0.24, 0.41, 9.7, 10.3, 10.8], "RPBE": [-0.27, 0.36, 10.2, 10.8, 11.2], "bonds_at_the_saddle": "C–H 1.46 Å", "log10_prefactor": 13.9}, {"step": "Ir(EtCp)* → Ir(cyclo[C(CHCH3)CHCHCHCH])* + H*", "rev-vdW-DF2": [0.16, 0.78, 5.8, 7.0, 7.9], "r²SCAN+rVV10": [0.04, 0.83, 5.3, 6.6, 7.5], "optB88-vdW": [0.23, 0.81, 5.5, 6.8, 7.7], "RPBE": [0.61, 0.95, 4.0, 5.5, 6.6], "bonds_at_the_saddle": "C–H 1.87 Å", "log10_prefactor": 13.9}, {"step": "cyclo[CCCH2CH2CCHCH2CH]* → cyclo[CCCH2CH2CCCH2CH]* + H*", "rev-vdW-DF2": [-0.07, 0.69, 6.9, 8.0, 8.8], "r²SCAN+rVV10": [-0.18, 0.62, 7.6, 8.6, 9.3], "optB88-vdW": [-0.02, 0.77, 6.0, 7.3, 8.2], "RPBE": [-0.04, 0.74, 6.3, 7.5, 8.4], "bonds_at_the_saddle": "C–H 1.39 Å", "log10_prefactor": 14.0}, {"step": "Ir(cyclo[C(CHCH3)CHCHCHCH])* → Ir* + cyclo[C(CHCH3)CHCHCHCH]*", "rev-vdW-DF2": [-0.03, 0.7, 2.7, 4.2], "r²SCAN+rVV10": [-0.05, 1.29, -0.6, 1.7, 3.3], "optB88-vdW": [0.04, 0.7, 2.7, 4.2], "RPBE": [0.49, 1.71, -5.0, -2.0, 0.2], "bonds_at_the_saddle": "Ir–C 2.68 Å", "log10_prefactor": 13.0}, {"step": "cyclo[CCCH2CH2CCCH2CH]* → CCH2CH2CCCH2CHC*", "rev-vdW-DF2": [-0.8, 1.03, 2.8, 4.6, 5.9], "r²SCAN+rVV10": [-0.93, 1.01, 2.9, 4.7, 6.0], "optB88-vdW": [-0.78, 1.07, 2.3, 4.3, 5.6], "RPBE": [-0.93, 1.03, 2.8, 4.6, 5.9], "bonds_at_the_saddle": "C–C 1.93 Å", "log10_prefactor": 13.6}, {"step": "CCH2CH2CCCH2CHC* → CCH2CH2CCCHCHC* + H*", "rev-vdW-DF2": [0.07, 1.09, 3.6, 5.4, 6.6], "r²SCAN+rVV10": [0.11, 1.2, 2.4, 4.3, 5.7], "optB88-vdW": [0.02, 1.11, 3.4, 5.1, 6.4], "RPBE": [0.02, 1.12, 3.2, 5.0, 6.3], "bonds_at_the_saddle": "C–H 1.46 Å", "log10_prefactor": 14.9}, {"step": "cyclo[C(CHCH3)CHCHCHCH]* → cyclo[C(CHCH2)CHCHCHCH]* + H*", "rev-vdW-DF2": [-0.11, 0.69, 6.5, 7.6, 8.4], "r²SCAN+rVV10": [-0.17, 0.67, 6.8, 7.9, 8.6], "optB88-vdW": [-0.03, 0.81, 5.4, 6.7, 7.6], "RPBE": [0.09, 0.87, 4.6, 6.1, 7.1], "bonds_at_the_saddle": "C–H 1.48 Å", "log10_prefactor": 13.7}, {"step": "cyclo[C(CHCH2)CHCHCHCH]* → cyclo[C(CHCH)CHCHCHCH]* + H*", "rev-vdW-DF2": [0.07, 0.71, 6.8, 8.0, 8.8], "r²SCAN+rVV10": [-0.05, 0.63, 7.7, 8.7, 9.4], "optB88-vdW": [0.15, 0.82, 5.6, 7.0, 7.9], "RPBE": [0.12, 0.77, 6.1, 7.4, 8.3], "bonds_at_the_saddle": "C–H 1.47 Å", "log10_prefactor": 14.2}, {"step": "CCH2CH2CCCHCHC* → CCH2CH2C* + CCHCHC*", "rev-vdW-DF2": [-0.35, 1.54, -2.4, 0.3, 2.3], "r²SCAN+rVV10": [-0.51, 1.61, -3.2, -0.3, 1.7], "optB88-vdW": [-0.17, 1.6, -3.1, -0.3, 1.8], "RPBE": [-0.23, 1.59, -3.0, -0.1, 1.9], "bonds_at_the_saddle": "C–C 1.94 Å", "log10_prefactor": 13.9}, {"step": "cyclo[C(CHCH)CHCHCHCH]* → cyclo[C(CHC)CHCHCHCH]* + H*", "rev-vdW-DF2": [0.06, 0.56, 8.6, 9.4, 10.0], "r²SCAN+rVV10": [0.03, 0.53, 8.9, 9.7, 10.3], "optB88-vdW": [0.1, 0.62, 8.0, 8.9, 9.6], "RPBE": [0.09, 0.58, 8.3, 9.2, 9.8], "bonds_at_the_saddle": "C–H 1.54 Å", "log10_prefactor": 14.3}, {"step": "cyclo[C(CHC)CHCHCHCH]* → cyclo[C(CHC)CCHCHCH]* + H*", "rev-vdW-DF2": [0.53, 1.11, 2.8, 4.6, 5.9], "r²SCAN+rVV10": [0.48, 1.11, 2.7, 4.6, 5.9], "optB88-vdW": [0.61, 1.22, 1.5, 3.6, 5.0], "RPBE": [0.58, 1.19, 1.9, 3.9, 5.3], "bonds_at_the_saddle": "C–H 1.56 Å", "log10_prefactor": 14.3}, {"step": "cyclo[C(CHC)CCHCHCH]* → cyclo[C(CHC)CCCHCH]* + H*", "rev-vdW-DF2": [0.47, 1.09, 3.6, 5.5, 6.9], "r²SCAN+rVV10": [0.55, 1.16, 3.0, 5.0, 6.4], "optB88-vdW": [0.32, 1.01, 4.5, 6.3, 7.5], "RPBE": [0.08, 0.84, 6.3, 7.8, 8.8], "bonds_at_the_saddle": "C–H 1.49 Å", "log10_prefactor": 15.2}, {"step": "cyclo[C(CHC)CCCHCH]* → CCHCHC(C)CHC*", "note": "Its top is the highest of several saddles.", "rev-vdW-DF2": [-0.96, 0.18, 11.5, 11.8, 12.0], "r²SCAN+rVV10": [-1.16, 0.16, 11.7, 11.9, 12.1], "optB88-vdW": [-0.8, 0.26, 10.6, 11.0, 11.3], "RPBE": [-0.69, 0.26, 10.6, 11.0, 11.3], "bonds_at_the_saddle": "C–C 1.81 Å", "log10_prefactor": 13.3}, {"step": "CCH2CH2C* → CCH2CHC* + H*", "rev-vdW-DF2": [0.28, 0.99, 3.7, 5.4, 6.5], "r²SCAN+rVV10": [0.16, 0.93, 4.4, 5.9, 6.9], "optB88-vdW": [0.35, 1.08, 2.8, 4.6, 5.9], "RPBE": [0.43, 1.15, 2.1, 4.0, 5.3], "bonds_at_the_saddle": "C–H 1.63 Å", "log10_prefactor": 14.1}, {"step": "CCH2CHC* → CCHCHC* + H*", "rev-vdW-DF2": [-0.14, 0.8, 5.8, 7.1, 8.0], "r²SCAN+rVV10": [-0.23, 0.75, 6.4, 7.6, 8.4], "optB88-vdW": [-0.08, 0.9, 4.8, 6.2, 7.3], "RPBE": [-0.02, 0.93, 4.5, 6.0, 7.0], "bonds_at_the_saddle": "C–H 1.47 Å", "log10_prefactor": 14.1}, {"step": "2 H* → H2*", "times": "7", "rev-vdW-DF2": [0.96, 1.01, 4.0, 6.0, 7.3], "r²SCAN+rVV10": [1.18, 1.19, 2.2, 4.4, 6.0], "optB88-vdW": [0.88, 0.95, 4.7, 6.5, 7.8], "RPBE": [0.77, 0.93, 4.9, 6.7, 7.9], "bonds_at_the_saddle": "H–H 0.76 Å", "log10_prefactor": 14.9}, {"step": "H2* → H2(g)", "times": "7", "rev-vdW-DF2": [0.05, 0.05, 11.1, 11.0, 11.0], "r²SCAN+rVV10": [0.06, 0.06, 11.0, 10.9, 10.9], "optB88-vdW": [0.06, 0.06, 11.0, 10.9, 10.9], "RPBE": [-0.02, 0.0, 11.8, 11.6, 11.5], "log10_prefactor": 11.4}, {"step": "Ir* → Ir(s)", "reaction_energy_eV": {"rev-vdW-DF2": -1.83, "r²SCAN+rVV10": -1.93, "optB88-vdW": -1.73, "RPBE": -1.72}}]}, {"dose": "NH3", "sum": "CCHCHC(C)CHC* + 2 CCHCHC* + 15 NH3(g) → 15 HCN(g) + 37/2 H2(g)", "steps": [{"step": "CCHCHC(C)CHC* → CCHCHCCHC* + C*", "rev-vdW-DF2": [0.07, 1.46, -2.2, 0.4, 2.3], "r²SCAN+rVV10": [-0.01, 1.42, -1.8, 0.8, 2.6], "optB88-vdW": [0.04, 1.51, -2.7, 0.1, 2.0], "RPBE": [0.05, 1.61, -3.8, -0.9, 1.2], "bonds_at_the_saddle": "C–C 2.71 Å", "log10_prefactor": 13.3}, {"step": "CCHCHCCHC* → CHCCHCHC* + C*", "rev-vdW-DF2": [0.17, 1.29, -0.2, 2.1, 3.8], "r²SCAN+rVV10": [0.1, 1.31, -0.5, 1.9, 3.6], "optB88-vdW": [0.2, 1.27, -0.1, 2.2, 3.9], "RPBE": [0.21, 1.31, -0.4, 1.9, 3.6], "bonds_at_the_saddle": "C–C 2.23 Å", "log10_prefactor": 13.4}, {"step": "CHCCHCHC* → CCHCHC* + CH*", "note": "Its lowest proposed path had no saddle. Any further barrier is the height of a pose on that path over the lowest one.", "rev-vdW-DF2": [-0.46, 3.3, 4.9, 6.1], "r²SCAN+rVV10": [-0.66, 0.95, 3.2, 4.9, 6.1], "optB88-vdW": [-0.28, 0.99, 2.8, 4.5, 5.8], "RPBE": [-0.27, 0.98, 2.9, 4.6, 5.8], "log10_prefactor": 13.2}, {"step": "CCHCHC* → CHCHC* + C*", "times": "3", "rev-vdW-DF2": [0.53, 1.65, -3.9, -0.9, 1.2], "r²SCAN+rVV10": [0.42, 1.69, -4.3, -1.3, 0.9], "optB88-vdW": [0.54, 1.65, -4.0, -0.9, 1.2], "RPBE": [0.57, 1.69, -4.3, -1.2, 0.9], "bonds_at_the_saddle": "C–C 2.13 Å", "log10_prefactor": 13.6}, {"step": "CHCHC* → CHC* + CH*", "times": "3", "rev-vdW-DF2": [0.0, 1.27, 0.6, 2.9, 4.5], "r²SCAN+rVV10": [-0.08, 1.32, 0.2, 2.5, 4.1], "optB88-vdW": [0.05, 1.3, 0.4, 2.7, 4.3], "RPBE": [0.01, 1.29, 0.5, 2.8, 4.4], "bonds_at_the_saddle": "C–C 2.00 Å", "log10_prefactor": 14.1}, {"step": "NH3(g) → NH3*", "times": "15", "rev-vdW-DF2": [-1.3, 0.0, 5.3, 5.2, 5.2], "r²SCAN+rVV10": [-1.48, 0.0, 5.3, 5.2, 5.2], "optB88-vdW": [-1.28, 0.0, 5.3, 5.2, 5.2], "RPBE": [-0.74, 0.0, 5.3, 5.2, 5.2]}, {"step": "CHC* → CH* + C*", "times": "3", "rev-vdW-DF2": [-0.72, 0.72, 5.1, 6.4, 7.3], "r²SCAN+rVV10": [-0.79, 0.73, 5.1, 6.4, 7.3], "optB88-vdW": [-0.68, 0.74, 5.0, 6.3, 7.2], "RPBE": [-0.65, 0.76, 4.8, 6.1, 7.1], "bonds_at_the_saddle": "C–C 2.29 Å", "log10_prefactor": 12.8}, {"step": "NH3* → NH2* + H*", "times": "15", "rev-vdW-DF2": [0.3, 1.32, 0.7, 2.7, 4.2], "r²SCAN+rVV10": [0.25, 1.41, -0.3, 2.0, 3.6], "optB88-vdW": [0.33, 1.33, 0.5, 2.6, 4.1], "RPBE": [0.44, 1.38, 0.0, 2.2, 3.8], "bonds_at_the_saddle": "N–H 1.66 Å", "log10_prefactor": 14.3}, {"step": "NH2* → NH* + H*", "times": "15", "rev-vdW-DF2": [-0.21, 1.04, 3.8, 5.5, 6.6], "r²SCAN+rVV10": [-0.25, 1.05, 3.7, 5.4, 6.6], "optB88-vdW": [-0.19, 1.1, 3.2, 5.0, 6.2], "RPBE": [-0.15, 1.13, 2.9, 4.7, 6.0], "bonds_at_the_saddle": "N–H 1.36 Å", "log10_prefactor": 14.6}, {"step": "CH* → C* + H*", "times": "7", "rev-vdW-DF2": [0.47, 1.1, 2.6, 4.5, 5.8], "r²SCAN+rVV10": [0.37, 1.05, 3.2, 4.9, 6.2], "optB88-vdW": [0.5, 1.9, 3.9, 5.3], "RPBE": [0.54, 1.9, 3.9, 5.3], "bonds_at_the_saddle": "C–H 1.53 Å", "log10_prefactor": 14.2}, {"step": "NH* → H* + N*", "times": "15", "rev-vdW-DF2": [0.21, 1.19, 2.1, 4.1, 5.5], "r²SCAN+rVV10": [0.14, 1.21, 2.0, 4.0, 5.4], "optB88-vdW": [0.23, 1.24, 1.6, 3.7, 5.1], "RPBE": [0.23, 1.2, 2.1, 4.1, 5.5], "bonds_at_the_saddle": "N–H 1.41 Å", "log10_prefactor": 14.6}, {"step": "C* + N* → CN*", "times": "15", "rev-vdW-DF2": [0.52, 2.03, -7.8, -4.0, -1.4], "r²SCAN+rVV10": [0.6, 2.18, -9.3, -5.3, -2.5], "optB88-vdW": [0.37, 2.03, -7.7, -4.0, -1.4], "RPBE": [0.28, 1.96, -7.0, -3.4, -0.8], "bonds_at_the_saddle": "C–N 1.79 Å", "log10_prefactor": 13.8}, {"step": "CN* + H* → HCN*", "times": "15", "rev-vdW-DF2": [-0.1, 0.95, 2.7, 4.4, 5.6], "r²SCAN+rVV10": [0.01, 1.07, 1.4, 3.3, 4.7], "optB88-vdW": [-0.05, 1.04, 1.8, 3.6, 4.9], "RPBE": [-0.02, 1.02, 2.0, 3.8, 5.1], "bonds_at_the_saddle": "C–H 1.32 Å", "log10_prefactor": 12.8}, {"step": "HCN* → HCN(g)", "times": "15", "rev-vdW-DF2": [1.42, 1.42, 2.4, 5.0, 6.7], "r²SCAN+rVV10": [1.67, 1.67, -0.2, 2.8, 4.9], "optB88-vdW": [1.27, 1.27, 3.9, 6.2, 7.8], "RPBE": [0.67, 0.67, 10.3, 11.5, 12.3], "log10_prefactor": 17.4}, {"step": "2 H* → H2*", "times": "37/2", "values": "as above"}, {"step": "H2* → H2(g)", "times": "37/2", "values": "as above"}]}]}, "competing_reactions": {"fastest_steps_of_each_reactant_and_ligand": {"Ir(EtCp)(cod)*": [{"step": "Ir(EtCp)(cod)* → Ir(cyclo[CCH2CH2CHCHCH2CH2CH])(EtCp)* + H*", "values": "as above"}, {"step": "Ir(EtCp)(cod)* → Ir(cyclo[C(CHCH3)CHCHCHCH])(cod)* + H*", "rev-vdW-DF2": [-2.92, 0.54, 8.8, 9.5, 9.9], "r²SCAN+rVV10": [-3.35, 0.43, 10.0, 10.4, 10.8], "optB88-vdW": [-2.7, 0.67, 7.4, 8.3, 9.0], "RPBE": [-1.21, 1.11, 2.7, 4.4, 5.7], "bonds_at_the_saddle": "C–H 1.53 Å", "log10_prefactor": 14.2}, {"step": "Ir(EtCp)(cod)* → Ir(EtCp)(cod)(g)", "rev-vdW-DF2": [1.34, 1.34, 4.5, 6.8, 8.4], "r²SCAN+rVV10": [1.66, 1.66, 1.1, 4.0, 6.0], "optB88-vdW": [1.46, 1.46, 3.2, 5.7, 7.5], "RPBE": [-0.24, 0.0, 13.0, 13.1, 13.1], "log10_prefactor": 18.6}], "NH3*": [{"step": "NH3* → NH3(g)", "rev-vdW-DF2": [1.3, 1.3, 2.8, 4.9, 6.5], "r²SCAN+rVV10": [1.48, 1.48, 0.9, 3.4, 5.2], "optB88-vdW": [1.28, 1.28, 3.1, 5.2, 6.7], "RPBE": [0.74, 0.74, 8.8, 9.9, 10.7], "log10_prefactor": 16.4}, {"step": "NH3* + NH* → 2 NH2*", "rev-vdW-DF2": [0.52, 1.02, 2.5, 4.2, 5.4], "r²SCAN+rVV10": [0.5, 1.08, 2.0, 3.7, 5.0], "optB88-vdW": [0.53, 1.02, 2.5, 4.2, 5.4], "RPBE": [0.59, 1.04, 2.4, 4.1, 5.3], "bonds_at_the_saddle": "N–H 1.23 Å, H–N 1.35 Å", "log10_prefactor": 13.2}, {"step": "NH3* + N* → NH2* + NH*", "rev-vdW-DF2": [0.1, 1.1, 3.0, 4.4], "r²SCAN+rVV10": [0.11, 1.29, -0.1, 2.0, 3.5], "optB88-vdW": [0.1, 1.14, 1.4, 3.2, 4.6], "RPBE": [0.21, 1.19, 0.9, 2.8, 4.2], "bonds_at_the_saddle": "N–H 1.16 Å, N–H 1.60 Å", "log10_prefactor": 13.3}, {"step": "NH3* → NH2* + H*", "values": "as above"}], "H2*": [{"step": "H2* → H2(g)", "values": "as above"}, {"step": "H2* → 2 H*", "rev-vdW-DF2": [-0.96, 0.06, 10.7, 10.8, 10.9], "r²SCAN+rVV10": [-1.18, 0.0, 11.3, 11.3, 11.3], "optB88-vdW": [-0.88, 0.07, 10.6, 10.7, 10.8], "RPBE": [-0.77, 0.16, 9.6, 9.9, 10.1], "bonds_at_the_saddle": "H–H 0.76 Å", "log10_prefactor": 11.3}], "(EtCp)*": [{"step": "(EtCp)* → cyclo[C(CHCH3)CHCHCHCH]* + H*", "rev-vdW-DF2": [-0.56, 0.42, 9.7, 10.3, 10.8], "r²SCAN+rVV10": [-0.69, 0.35, 10.5, 10.9, 11.3], "optB88-vdW": [-0.5, 0.51, 8.7, 9.5, 10.0], "RPBE": [-0.36, 0.56, 8.2, 9.0, 9.7], "bonds_at_the_saddle": "C–H 1.39 Å", "log10_prefactor": 14.0}], "cod*": [{"step": "cod* → cyclo[CCH2CH2CHCHCH2CH2CH]* + H*", "rev-vdW-DF2": [-0.43, 0.13, 12.6, 12.6, 12.6], "r²SCAN+rVV10": [-0.46, 0.09, 13.0, 12.9, 12.9], "optB88-vdW": [-0.35, 0.25, 11.3, 11.5, 11.7], "RPBE": [-0.35, 0.22, 11.5, 11.8, 11.9], "bonds_at_the_saddle": "C–H 1.46 Å", "log10_prefactor": 13.7}, {"step": "cod* → cod(g)", "rev-vdW-DF2": [2.07, 2.07, -2.9, 0.9, 3.6], "r²SCAN+rVV10": [2.54, 2.54, -7.9, -3.2, 0.1], "optB88-vdW": [1.95, 1.95, -1.6, 2.0, 4.5], "RPBE": [-0.05, 0.0, 13.0, 13.1, 13.1], "log10_prefactor": 19.2}]}, "the_precursor_alone": {"about": "One dose and purge of the precursor on the clean face at 400 °C, in rev-vdW-DF2's simulation.", "gases_given_off_less_taken_up_per_nm2": {"H2(g)": 8.6, "Ir(EtCp)(cod)(g)": -1.3}, "left_on_each_nm2": {"CCHCHC*": 2.1, "CCHCHCCHC*": 1.3, "CCHCHC(C)CHC*": 0.38}, "one_of_its_routes": "Ir(EtCp)(cod)(g) → Ir(s) + CCHCHC(C)CHC* + 2 CCHCHC* + 7 H2(g)", "steps": [{"step": "Ir(EtCp)(cod)(g) → Ir(EtCp)(cod)*", "values": "as above"}, {"step": "Ir(EtCp)(cod)* → Ir(cyclo[CCH2CH2CHCHCH2CH2CH])(EtCp)* + H*", "values": "as above"}, {"step": "Ir(cyclo[CCH2CH2CHCHCH2CH2CH])(EtCp)* → Ir(EtCp)* + cyclo[CCH2CH2CHCHCH2CH2CH]*", "values": "as above"}, {"step": "cyclo[CCH2CH2CHCHCH2CH2CH]* → cyclo[CCH2CH2CHCCH2CH2CH]* + H*", "values": "as above"}, {"step": "cyclo[CCH2CH2CHCCH2CH2CH]* → cyclo[CCH2CH2CHCCHCH2CH]* + H*", "values": "as above"}, {"step": "cyclo[CCH2CH2CHCCHCH2CH]* → cyclo[CCCH2CH2CCHCH2CH]* + H*", "values": "as above"}, {"step": "Ir(EtCp)* → Ir(cyclo[C(CHCH3)CHCHCHCH])* + H*", "values": "as above"}, {"step": "cyclo[CCCH2CH2CCHCH2CH]* → cyclo[CCCH2CH2CCCH2CH]* + H*", "values": "as above"}, {"step": "Ir(cyclo[C(CHCH3)CHCHCHCH])* → Ir* + cyclo[C(CHCH3)CHCHCHCH]*", "values": "as above"}, {"step": "cyclo[CCCH2CH2CCCH2CH]* → CCH2CH2CCCH2CHC*", "values": "as above"}, {"step": "CCH2CH2CCCH2CHC* → CCH2CH2CCCHCHC* + H*", "values": "as above"}, {"step": "cyclo[C(CHCH3)CHCHCHCH]* → cyclo[C(CHCH2)CHCHCHCH]* + H*", "values": "as above"}, {"step": "cyclo[C(CHCH2)CHCHCHCH]* → cyclo[C(CHCH)CHCHCHCH]* + H*", "values": "as above"}, {"step": "CCH2CH2CCCHCHC* → CCH2CH2C* + CCHCHC*", "values": "as above"}, {"step": "cyclo[C(CHCH)CHCHCHCH]* → cyclo[C(CHC)CHCHCHCH]* + H*", "values": "as above"}, {"step": "cyclo[C(CHC)CHCHCHCH]* → cyclo[C(CHC)CCHCHCH]* + H*", "values": "as above"}, {"step": "cyclo[C(CHC)CCHCHCH]* → cyclo[C(CHC)CCCHCH]* + H*", "values": "as above"}, {"step": "cyclo[C(CHC)CCCHCH]* → CCHCHC(C)CHC*", "values": "as above"}, {"step": "CCH2CH2C* → CCH2CHC* + H*", "values": "as above"}, {"step": "CCH2CHC* → CCHCHC* + H*", "values": "as above"}, {"step": "2 H* → H2*", "times": "7", "values": "as above"}, {"step": "H2* → H2(g)", "times": "7", "values": "as above"}, {"step": "Ir* → Ir(s)", "values": "as above"}]}, "by_thermodynamics": {"about": "Each reactant's most favourable overall reaction by itself or with the film, whatever its rate, among the calculated solids and this network's gases, by rev-vdW-DF2's free energy at 300 °C.", "Ir(EtCp)(cod)": {"reaction": "Ir(EtCp)(cod)(g) → Ir(s) + 39/4 C(s) + 21/4 CH4(g)", "electronic energy, and free energy at 200, 300 and 400 °C with each gas at 1 bar, in eV": {"rev-vdW-DF2": [-5.79, -8.85, -9.42, -9.96], "r²SCAN+rVV10": [-5.97, -9.03, -9.59, -10.14], "optB88-vdW": [-5.98, -9.04, -9.61, -10.15], "RPBE": [-5.19, -8.25, -8.82, -9.37]}, "agreement": "The functionals agree on the sign at 300 °C, where they differ by up to 0.79 eV, or 8% of its mean size."}, "NH3": {"reaction": "NH3(g) → 3/2 H2(g) + 1/2 N2(g)", "electronic energy, and free energy at 200, 300 and 400 °C with each gas at 1 bar, in eV": {"rev-vdW-DF2": [0.84, -0.01, -0.12, -0.24], "r²SCAN+rVV10": [0.99, 0.14, 0.03, -0.09], "optB88-vdW": [0.77, -0.08, -0.19, -0.31], "RPBE": [0.8, -0.05, -0.16, -0.28]}, "agreement": "The functionals disagree on the sign at 300 °C, where they differ by up to 0.22 eV, or 176% of its mean size."}, "H2": "none"}, "decomposition_in_the_gas": {"method": "Single points in Gaussian bases in our DFT code, on PBE0-D3(BJ) structures, for the single steps that a search with the learned potential OrbMol-v2 found likeliest. Saddles have transition-state theory's rates, and bonds that break without one a ceiling, from rejoining at every collision. The rates are for 10 Pa of the vapour in 100 Pa of N2, and are forward ones alone, so less is lost where the products rejoin. Surfaces, chains and routes of several steps aren't counted, and can be far faster. Against 5 measured rates of silanes' and aluminium alkyls' eliminations at high pressure, the rates were off by a mean factor of 18.1 in ωB97M-V, 19.8 in PBE0-D3(BJ) and 86.0 in r²SCAN-D4. As free-energy barriers, in ωB97M-V, 8 differences between them of over 0.2 eV (0.68 on average) were 29% off, and 100% had the right sign. So ωB97M-V missed our pass mark (tenfold, with differences under 50% off and 85% right in sign). No transition metal's rate was checked, nor the slowing at low pressure. These rates aren't in the simulation.", "Ir(EtCp)(cod)": {"fastest_at_400_°C": "Ir(EtCp)(cod) → Ir(cyclo[C(CH2)CHCHCHCH])(cod) + CH3", "doubts": ["A cyclic diene can pass its hydrogens to the metal and on to another ligand, or lose them as H2, in several steps, which the total lacks."], "log10 of a ceiling on the calculated channels' forward rate per second at 200, 300 and 400 °C": {"ωB97M-V": [-18.6, -12.0, -7.3], "PBE0-D3(BJ)": [-16.9, -10.6, -6.1], "r²SCAN-D4": [-13.4, -7.7, -3.7], "ωB97M(2)": [-18.9, -12.2, -7.5]}}, "NH3": {"fastest_at_400_°C": "NH3 → NH2 + H", "log10 of a ceiling on the calculated channels' forward rate per second at 200, 300 and 400 °C": {"ωB97M-V": [-38.2, -29.6, -23.6], "PBE0-D3(BJ)": [-36.8, -28.6, -22.7], "r²SCAN-D4": [-36.3, -28.1, -22.3], "ωB97M(2)": [-38.4, -29.8, -23.8], "CCSD(T)": [-37.9, -29.4, -23.5]}}, "H2": {"fastest_at_400_°C": "H2 → 2 H", "log10 of a ceiling on the calculated channels' forward rate per second at 200, 300 and 400 °C": {"ωB97M-V": [-39.8, -31.6, -25.8], "PBE0-D3(BJ)": [-38.0, -30.1, -24.5], "r²SCAN-D4": [-39.4, -31.3, -25.6], "ωB97M(2)": [-39.8, -31.6, -25.8], "CCSD(T)": [-40.2, -31.9, -26.1]}}}}, "simulated_growth": {"about": "Simulated every 25 °C. Growth is the metal's atoms a nm² in the last cycle, and counts from 0.15. It's unlimited, as in chemical vapour deposition, if it's over 30 or if a dose of the precursor by itself still deposits over a quarter as much after 200 to 1,900 s of it, on the shared steps, which lack any traps or routes that this cycle's add. That deposit may then still be changing, by tenfold or more. What one reactant deposits otherwise is named at about that share, and etching is a net loss of the metal. Such rates assume an endless supply of gas. Self-limited growth needn't be saturated, since the cycle may clear the residues that stop a reactant by itself. A window is where growth is self-limited, the metal's share of the deposit is within 9 at.% of the film's, the precursor doesn't go on depositing with its residues, and no foreign solid is named. One is named only if it's favoured at the end of every dose (in unlimited growth, of the precursor's), among the elements and the incomplete set of compounds, nearly all binary, that were calculated. The face also has to hold over one atom a nm² of each of its foreign elements, even if only in whole ligands, so a solid may be favoured within a window too. Of several, the one that gains most for each of its atoms is named, though another may be more stable. Where the cycles swing, and no solid passes that test in all of them, one that passes it in over half of them is named. All four functionals put every checked deposition from a halide, a carbonyl or RuO4 too far uphill, by about half of its enthalpy's mean size, so a lack of growth, or etching, may be false even where they agree.", "doubt": "The precursor's carbon has no sink in the model's main runs, so any that stays shuts the face, and limits the growth by assumption. A lack of deposition by the precursor alone, or a window's upper end, is therefore no sign that it's stable. In the other limit, if its carbon can also become graphite with no barrier, which may be too easy, the precursor alone first goes on depositing at 350 °C in rev-vdW-DF2. Only bare C atoms and chains become graphite, so any other fragments can jam the face, and delay that by over 100 K. Whether rev-vdW-DF2 has a window rests on which adsorbates are assumed to crowd each other.", "rev-vdW-DF2": {"outcomes": {"50 to 125 °C": "no growth of Ir", "150 to 300 °C": "no growth of Ir, with solid C favoured", "325 to 350 °C": "self-limited growth, with solid C favoured", "375 to 650 °C": "self-limited growth"}, "°C": [100, 150, 200, 250, 300, 350, 400], "Ir in a cycle": [0.0051, 0, 0, 0.011, 0.052, 0.93, 1.3], "Ir from the precursor alone, with no sink for its carbon": [0, 0, 0, 0, 0, 0, 0], "Ir from the precursor alone, if its residues can form solids, and its carbon graphite, with no barrier": [0, 0, 0, 0, 0, 0.86, 2.1], "where_the_layer_swings_from_cycle_to_cycle_so_that_the_last_ones'_mean_is_given": "375 °C", "C left in broken ligands by its first dose": [12, 14, 20, 20, 20, 20, 19], "at_300_°C_where_the_cycles_give_no_growth": {"left_on_each_nm2": {"CCHCHC*": 4.1, "C*": 0.15}, "most_limiting_step": "CH3* + H* → CH4*, in the dose and purge of H2. Its barrier on the bare face is 0.71 eV. Made ten times faster both ways, it raises the growth a few cycles later from 0.052 to 0.24, the most of 44 tried that pile up no residue. Over the last 20 of 200 more cycles the mean growth is 0.24 with that haste, and 0.052 without."}}, "r²SCAN+rVV10": {"outcomes": {"50 to 125 °C": "no growth of Ir", "150 to 225 °C": "no growth of Ir, with solid C favoured", "250 to 325 °C": "no growth of Ir", "350 to 650 °C": "self-limited growth"}, "°C": [100, 150, 200, 250, 300, 350, 400], "Ir in a cycle": [0, 0, 0, 0, 0.038, 0.68, 1.3], "Ir from the precursor alone, with no sink for its carbon": [0, 0.015, 0, 0, 0, 0, 0], "Ir from the precursor alone, if its residues can form solids, and its carbon graphite, with no barrier": [0, 0.015, 0, 0, 0, 0, 0], "where_the_layer_swings_from_cycle_to_cycle_so_that_the_last_ones'_mean_is_given": "450 °C", "C left in broken ligands by its first dose": [12, 12, 19, 21, 21, 21, 20], "at_325_°C_where_the_cycles_give_no_growth": {"left_on_each_nm2": {"CCHCHC*": 3.7, "C*": 0.39, "Ir(cyclo[CCH2CH2CHCHCH2CH2CH])*": 0.086}, "most_limiting_step": "CCHCHC* → CHCHC* + C*, in the dose and purge of H2. Its barrier on the bare face is 1.69 eV. Made ten times faster both ways, it raises the growth a few cycles later from 0.15 to 0.69, the most of 42 tried that pile up no residue. Over the last 20 of 200 more cycles the mean growth is 0.68 with that haste, and 0.15 without."}}, "optB88-vdW": {"outcomes": {"50 to 75 °C": "no growth of Ir", "100 to 250 °C": "no growth of Ir, with solid C favoured", "275 to 400 °C": "self-limited growth, with solid C favoured", "425 to 650 °C": "self-limited growth"}, "°C": [100, 150, 200, 250, 300, 350, 400], "Ir in a cycle": [0, 0, 0, 0.05, 0.39, 0.95, 1.2], "Ir from the precursor alone, with no sink for its carbon": [0, 0, 0, 0, 0, 0, 0], "Ir from the precursor alone, if its residues can form solids, and its carbon graphite, with no barrier": [0, 0, 0, 0, 0, 1.4, 1.9], "where_the_layer_swings_from_cycle_to_cycle_so_that_the_last_ones'_mean_is_given": "425 to 450 °C", "C left in broken ligands by its first dose": [11, 15, 21, 21, 21, 21, 20], "at_250_°C_where_the_cycles_give_no_growth": {"left_on_each_nm2": {"CCHCHC*": 2.6, "CCH2CH2CCCHCHC*": 0.58, "CCHCHC(C)CHC*": 0.27, "CCHCHCCHC*": 0.25}, "most_limiting_step": "CH3* + H* → CH4*, in the dose and purge of H2. Its barrier on the bare face is 0.77 eV. Made ten times faster both ways, it raises the growth a few cycles later from 0.05 to 0.11, the most of 35 tried that pile up no residue. Over the last 20 of 200 more cycles the mean growth is 0.1 with that haste, and 0.05 without."}}, "RPBE": {"outcomes": {"50 to 650 °C": "no growth of Ir"}, "°C": [100, 150, 200, 250, 300, 350, 400], "Ir in a cycle": [0, 0, 0, 0, 0, 0, 0], "Ir from the precursor alone, with no sink for its carbon": [0, 0, 0, 0, 0, 0, 0], "Ir from the precursor alone, if its residues can form solids, and its carbon graphite, with no barrier": [0, 0, 0, 0, 0, 0, 0], "C left in broken ligands by its first dose": [0, 0, 0, 0, 0, 0, 0], "at_400_°C_where_the_cycles_give_no_growth": {"left_on_each_nm2": {}}}, "rev-vdW-DF2, if every adsorbate crowds every other": {"50 to 100 °C": "no growth of Ir", "125 to 350 °C": "no growth of Ir, with solid C favoured", "375 to 475 °C": "self-limited growth, with solid C favoured", "500 to 650 °C": "self-limited growth"}}, "one_simulated_cycle": {"about": "Cycle 3 of rev-vdW-DF2's simulation at 400 °C, on each nm². Only the largest amounts are given.", "doses": [{"dose": "Ir(EtCp)(cod)", "gases_given_off_less_taken_up": {"H2(g)": 8.6, "Ir(EtCp)(cod)(g)": -1.3}, "left_after_its_purge": {"CCHCHC*": 2.1, "CCHCHCCHC*": 1.3, "CCHCHC(C)CHC*": 0.38}}, {"dose": "NH3", "gases_given_off_less_taken_up": {"H2(g)": 54, "NH3(g)": -40, "HCN(g)": 19, "N2(g)": 8.1}, "left_after_its_purge": {"N*": 4.4}}, {"dose": "H2", "gases_given_off_less_taken_up": {"H2(g)": -6.6, "NH3(g)": 4.4}, "left_after_its_purge": {}}]}, "simulated_window_up_to_400_°C": {"rev-vdW-DF2": "375 to 400 °C", "r²SCAN+rVV10": "350 to 400 °C", "optB88-vdW": "none", "RPBE": "none", "agreement": "The functionals disagree on whether there is one.", "rev-vdW-DF2, if every adsorbate crowds every other": "none", "what the precursor's own deposition leaves of each window if its carbon can also become graphite with no barrier": {"rev-vdW-DF2": "none", "r²SCAN+rVV10": "350 to 400 °C"}, "caveat": "Within rev-vdW-DF2's window, a long dose of the precursor by itself favours solid C. It might go on decomposing on that solid, which the model can't show, so a real window may end far lower.", "solids_within_a_cycle": "At 400 °C rev-vdW-DF2 favours solid C after Ir(EtCp)(cod), by 0.70 eV an atom. The model keeps such atoms on top, for another dose to remove, so a real film may be less pure, or that solid.", "self-limited growth, without the window's other conditions": {"rev-vdW-DF2": "325 to 400 °C", "r²SCAN+rVV10": "350 to 400 °C", "optB88-vdW": "275 to 400 °C", "RPBE": "none"}}}